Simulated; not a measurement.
{"formula": "ZrNi2", "space_group": "Fd-3m", "property": "surface energy and work function", "of": {"face": "(1 1 0)", "termination": "half a plane of Ni, with ZrNi at 1.22 Å beneath it as cut"}, "method": {"name": "r²SCAN on a slab", "program": "dft", "known_error": "In our r²SCAN tests, work functions were 0.2 eV too low on average and up to 0.7 (37 faces of 16 crystals), and five elements' mean surface energies within 21% of measurement; compounds' are untested."}, "notes": ["The slab has no spin, so any moment that Ni would take up at the face is left out.", "The surface stress is rough: in our test on one face of a metal, it went from 0.8 to 1.9 N/m with the mesh and the thickness.", "The cut leaves half of one plane on each side, and a face that ends in a whole plane can have very different values.", "The cut breaks 41.4 Zr–Ni (2.87 Å), 17.8 Ni–Ni (2.44 Å) and 5.9 Zr–Zr (2.99 Å) bonds per nm², for the two new faces together.", "The slab is bare and stoichiometric. A learned potential (PET-OMat) chose its cut and starting positions, from which r²SCAN relaxed it. A reconstruction may have been missed, and no other thickness was tried.", "The remaining notes are on the crystal's structure and ground state.", "A real form can lie above another if it is made at high pressure or temperature. DFT can also misrank two forms, as r²SCAN puts rutile above anatase, and hcp Co above bcc."], "values": {"surface_energy_J_per_m2": 2.18, "work_function_eV": 4.18, "tensile_surface_stress_averaged_over_directions_N_per_m": 1.2, "outer_atoms_move_out_from_slab_middle_A": {"Ni": -0.26}}, "structure": {"origin_choice": 2, "cell": {"a": 6.913}, "sites": [["Zr", "8a", 0.125, 0.125, 0.125], ["Ni", "16d", 0.5, 0.5, 0.5]], "relaxed_in": "r²SCAN", "starting_structure": "a calculated one from the Materials Project", "slab": {"atoms": 30, "thickness_A": 12.2, "surface_cell": {"a": 4.89, "b": 6.91, "gamma": 90.0}}}, "ground_state": {"method": "r²SCAN", "program": "dft", "energy_above_hull_meV_per_atom": 56, "magnetic_order": "none"}, "notes_on_the_results": {"notes": ["Another cut of this face gives 2.23 J/m², as the mean of its two sides.", "Another cut of this face gives 2.2 J/m², as the mean of its two sides.", "The remaining notes are on the crystal's structure and ground state.", "Another structure of this formula, one from Alexandria in space group Cmcm, lies 40 meV per atom below the crystal."]}, "run_times": {"this_property": ["The learned potential PET-OMat, first guess at the structure, which DFT may not use (6 atoms): 11 s on 4 vCPUs (AMD EPYC).", "The learned potential PET-OMat, screening and relaxations of candidate slabs, 3 runs (at most 112 atoms): from 36 s (1 face) to 3.2 min (7 faces) on 16 vCPUs, summing to 4.7 min.", "r²SCAN relaxation in a fixed cell, 6 runs (cell with vacuum): from 31 s (24 atoms, 64 k-points, 5 steps) to 3.5 min (48 atoms, 40 k-points, 5 steps) on 16 vCPUs (AMD EPYC), summing to 9.9 min.", "r²SCAN single point, 9 runs: from 26 s (12 atoms, 1,216 k-points) to 3.2 min (60 atoms, 48 k-points, cell with vacuum) on 16 vCPUs (AMD EPYC), summing to 13 min.", "r²SCAN single point, 2 runs (6 atoms): 54 s (2,448 k-points) and 85 s (2,592 k-points) on 4 vCPUs (AMD EPYC).", "Together these used 7.4 vCPU-hours.", "These runs were for 6 cuts of its faces together."]}}